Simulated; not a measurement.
{"formula": "Eu3S4", "space_group": "I-43d", "property": "relaxed structure and ground state", "method": {"name": "PBE+D3", "program": "dft", "in_general": "The crystal is relaxed with density functional theory in a plane-wave PAW code, using PBE+D3, with spin. That is PBE, a GGA functional, with the D3(BJ) correction for dispersion forces. DFT starts from a learned potential's guess (PET-MAD or PET-OMat) where that lies near the starting structure, and from the starting structure too where the guess goes far. A few collinear magnetic orders are tried wherever a moment survives, and the relaxation keeps the starting symmetry unless such an order lowers it. All this is at 0 K, for perfectly ordered crystals, without zero-point energy, spin–orbit coupling or a Hubbard U.", "caveats": ["The ground state's runs didn't search the filling of the open d or f shell, so a state of lower energy, perhaps with a gap, may have been missed."]}, "caution": "Some of these results are doubtful; see the notes after them.", "values": {"volume_Å3_per_atom": 21.53, "density_g_per_cm3": 6.44, "formation_energy_eV_per_atom": -2.094, "band_gap_eV": 0.0, "magnetic_order": "ferromagnetic", "net_spin_moment_μB_per_formula_unit": 19.0, "largest_atomic_spin_moment_μB": 6.42}, "structure": {"cell": {"a": 8.448}, "sites": [["Eu", "12a", 0.375, 0, 0.25], ["S", "16c", 0.0736, 0.0736, 0.0736]], "relaxed_in": "PBE+D3", "starting_structure": "a measured one from the Crystallography Open Database", "before_relaxation": {"space_group": "I-43d", "cell": {"a": 8.527}, "sites": [["Eu", "12a", 0.375, 0, 0.25], ["S", "16c", 0.0721, 0.0721, 0.0721]]}}, "measured": ["Measured at an unlisted temperature: a = 8.527 Å (Palazzi and Jaulmes, Materials Research Bulletin 13, 1153, 1978; COD 1525042). The relaxed volume is 2.8% smaller. In the measured cell, the relaxed fractional coordinates put every atom within 0.03 Å of its measured place."], "notes_on_the_results": {"notes": ["Relaxed Eu₃S₄: space group I-43d, 14 atoms in the primitive cell, 21.53 Å³ per atom, 6.44 g/cm³", "Neighbours: Eu has 8 S (4 at 2.84 and 4 at 3.01 Å). S has 6 Eu (3 at 2.84 and 3 at 3.01 Å). The shortest Eu–Eu distance is 3.95 Å.", "Formation energy: −2.094 eV per atom, from bcc Eu (space group Im-3m, antiferromagnetic in PBE+D3) and orthorhombic S₈ (space group Fddd).", "Magnetism: ferromagnetic, with a net moment of 19.00 μB per formula unit (μ₀M = 1.469 T). The pairs that S bridges at over 140° are Eu–S–Eu at 5.78 Å (162°). The moments within atomic spheres, whose radii are about 0.4 of each atom's shortest bond and so grow with it, are Eu 6.42, S −0.16 μB.", "This is the lowest state found from 13 collinear starts. On the structure relaxed from parallel spins, rougher runs with fewer k-points give the states these energies in meV per Eu, by the share of Eu–Eu pairs that are opposed: parallel, 0; half at 3.95 Å, half at 4.72 Å and half at 5.78 Å, +58; 2/3 at 3.95 Å, none at 4.72 Å and 2/3 at 5.78 Å, +58; half at 3.95 Å, all at 4.72 Å and half at 5.78 Å, +58. With each relaxed and with the full k-points, the best other state lies 57 meV per Eu higher. The list leaves out further states, from +62 up.", "Band gap (PBE+D3): none, as the valence and conduction bands overlap, by at least 0.12 eV. The density of states at the Fermi level, averaged over about 0.1 eV, is 1.45 per eV per atom. Its spin polarisation is 100%, in favour of the majority spin. It is a half-metal: the minority spin has a gap of 2.74 eV, with the Fermi level 0.56 eV above the gap's lower edge. But PBE puts europium's filled 4f states too high, which often closes a gap, and makes what is said of the two spins unreliable. The electrons here nearly fill whole bands, so the real crystal may well be a semiconductor."], "on_the_method": {"caveats": ["The density of states at the Fermi level, averaged over about 0.1 eV, is 1.45 per eV per atom. Its spin polarisation is 100%, in favour of the majority spin. It is a half-metal: the minority spin has a gap of 2.74 eV, with the Fermi level 0.56 eV above the gap's lower edge. But PBE puts europium's filled 4f states too high, which often closes a gap, and makes what is said of the two spins unreliable."]}}, "run_times": {"this_calculation": ["PBE+D3 single point, 12 runs (14 atoms, spin-polarised): from 7 s (3×3×3 k-mesh) to 23 s (7×7×7 k-mesh) on 4 vCPUs (AMD EPYC), summing to 2.8 min.", "PBE+D3 single point, 7 runs (spin-polarised): from 10 s (14 atoms, 4×4×4 k-mesh, light settings) to 61 s (28 atoms, 108 k-points, light settings) on 16 vCPUs (AMD EPYC), summing to 2.9 min.", "PBE+D3 relaxation, 2 runs (5×5×5 k-mesh, spin-polarised): 9 s (14 atoms, 5 steps) and 88 s (28 atoms, 4 steps) on 16 vCPUs (AMD EPYC).", "PBE+D3 single point with band energies, 2 runs (14 atoms, 7×7×7 k-mesh, bands at 47 k-points, spin-polarised): 25 to 35 s each on 16 vCPUs (AMD EPYC).", "PBE+D3 single point with band energies (14 atoms, 7×7×7 k-mesh, bands at 9 k-points, spin-polarised): 27 s on 4 vCPUs (AMD EPYC).", "s-dftd3, D3 dispersion energies at several volumes (14 atoms): 1 s on 4 vCPUs (AMD EPYC).", "Together these used 1.7 vCPU-hours."]}}